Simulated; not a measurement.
{"formula": "TlMn(BO3)2", "space_group": "P-1", "property": "magnetocrystalline anisotropy and orbital moments", "method": {"name": "r²SCAN with spin–orbit coupling, in the projected form, by second variation", "program": "dft", "known_error": "Our tests hardly cover such a crystal, and so don't give its error. r²SCAN has no unique form for spins that can tilt. On 60 random magnets with small cells, in the DFT code but with older PAW data and coarser k-meshes, the spin–orbit part in its multicollinear form, which we trust less, differed from the projected form's by a median of 21%, and had the other sign for 6. In the projected form, second variation came within 10% of self-consistent runs for 56 of the 58 of those that had both."}, "notes": ["With so heavy an element, second variation can be a third off a self-consistent result.", "None of the insulators with first-row d³ or high-spin d⁵ ions that we set against measurement had a measured anisotropy over 0.3 meV per magnetic atom. Where the calculated one was larger, PBE and r²SCAN have differed by as much as a factor of two or three.", "The anisotropy is for 0 K, and includes the dipolar energy. We haven't tested the orbital moments against measurements.", "An element's sites are numbered as they come in the structure.", "The remaining notes are on the crystal's structure and ground state.", "In our tests on oxides, the gap in r²SCAN with a U missed measured ones by 0.5 eV on average, and was about as often too wide as too narrow.", "r²SCAN+U can choose the wrong magnetic order, or give one to a crystal that really has none."], "caution": "Some of these results are doubtful; see the notes after them.", "values": {"anisotropy_constant_MJ_per_m3": 1.03, "anisotropy_energy_meV_per_magnetic_atom": 0.66, "easy_axis": "[−0.58 1 −0.50]", "hard_axis": "[1 −0.33 −0.93]", "direction_is_clear_of_the_known_error": null, "orbital_moments_μB": {"spins along [−0.58 1 −0.50]": {"Mn": -0.023}, "spins along [1 0.79 0.14]": {"Mn": -0.004}}}, "structure": {"cell": {"a": 4.701, "b": 4.816, "c": 5.767, "alpha": 68.29, "beta": 66.15, "gamma": 62.52}, "sites": [["Tl", "1a", 0, 0, 0], ["Mn", "1h", 0.5, 0.5, 0.5], ["B", "2i", 0.2249, 0.2568, 0.2702], ["O", "2i", 0.0696, 0.4801, 0.7262], ["O", "2i", 0.2569, 0.9677, 0.2516], ["O", "2i", 0.4982, 0.7154, 0.7263]], "relaxed_in": "r²SCAN+U (U = 1.7 eV on Mn)", "starting_structure": "a calculated one from the Alexandria database"}, "ground_state": {"method": "r²SCAN+U", "program": "dft", "energy_above_hull_meV_per_atom": 19, "magnetic_order": "antiferromagnetic"}, "notes_on_the_results": {"notes": ["In the calculated order, spins are parallel out to 4.70 Å, and opposed in all of the Mn–Mn pairs at 4.82 Å and in all at 4.94 Å. The real crystal's pattern can be another.", "These values may be far off, even in sign, since it is an insulator whose Mn has 4 of one spin's d orbitals, and none of the other's, over 80% full.", "Spin–orbit coupling is added to the collinear state by second variation. In r²SCAN the spin moments within atomic spheres are Mn ±3.32, O2 ±0.03 μB. This calculation leaves out the U, so its moments and gap differ from the ground state's. Without spin–orbit coupling, and on a rough k-mesh, the gap is about 1.3 eV.", "The easiest direction comes out as [−0.58 1 −0.50]. Spins along [1 0.79 0.14] cost 0.66 meV per magnetic atom more, and along [1 −0.33 −0.93], the hardest, 0.70. The barrier between the first two is K = 1.03 MJ/m³.", "In meV per magnetic atom, the energy along [1 0.79 0.14] less that along [−0.58 1 −0.50] is made of +0.69 from spin–orbit coupling in second variation and −0.02 from the dipolar fields between the atoms (without a sample's shape). Half the change in each element's spin–orbit energy is Tl +0.01, Mn +0.71, B +0.00, O −0.02. That splits what two elements cause together equally between them, and would add up to the first part if second order were exact.", "Orbital moments are means over a site's atoms, projected on orthogonalised (Löwdin) atomic orbitals, in second variation, and positive where parallel to the atom's spin.", "The dipolar part is summed over the spin density of the run without spin–orbit coupling. It leaves out each atom's field on itself, taking an atom to be all the points that lie nearest to it. With touching spheres as the atoms, it would be −0.01 meV per magnetic atom, in place of −0.02.", "In its projected form, r²SCAN sees the spin density only along the direction that is being tested, so a tilt of the spins away from that direction has no exchange field.", "The finest k-mesh has 384 points, with a smearing of 0.05 eV. The directions are compared by their free energies at that smearing. The PAW data and the cutoff, of 594 eV, are the defaults of the DFT code."]}, "run_times": {"this_property": ["r²SCAN single point (20 atoms, 48 k-points, spin-polarised): 51 s on 4 vCPUs (Intel Xeon).", "NumPy and SciPy, dipolar sum over the spin density: 20 s on 4 vCPUs (Intel Xeon).", "r²SCAN single point with force-theorem magnetic anisotropy, continued from the converged state, 2 runs (20 atoms, 48 k-points, spin-polarised): 2.6 min and 9.5 min (384-point k-mesh for the non-self-consistent bands) on 4 vCPUs (Intel Xeon).", "Together these used 53 vCPU-minutes."]}}